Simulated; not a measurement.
{"series": "A free film of non-polar orthorhombic (Pbcn) ZrO2 with (010) faces, 6 layers of cations thick, at its crystal's own lattice, with n × (H2O taken up) on each face of the cell", "what_changes": "the number n", "about": "These values are gathered from the members' own records, and the series may have further members that aren't given here. A pair of members is compared in the methods that have both. The methods disagree on it if two put it in opposite orders, each by more than any stated margin, and it's otherwise too close to tell if one is within that margin. Signs are counted likewise. A percentage is null where the mean size is within the margin. Agreement between methods doesn't show that they're right.", "quantities": [{"quantity": "the mean surface energy of its two faces, against free H2O at 0 K, in J/m²", "methods_and_checks": ["Single points, in VASP unless another code is named, on r²SCAN+rVV10 structures that the learned potential PET-MAD searched, at 0 K with static nuclei. One-shot HSE06 is HSE06's energy and levels on r²SCAN+rVV10's orbitals, without self-consistency. r²SCAN+rVV10's adsorption energies of water, with no vibrations, against 10 heats measured on oxides' powders: 39% off on average (our mark is 25%), and 10 are too large in size; the changes between them are 59% off (mark 50%), and 26 of 33 go the right way. This missed our marks. r²SCAN+rVV10's adsorption energies of water and ammonia, with no vibrations, against 6 from thermal desorption off single faces of TiO2 and MgO: 24% off on average (our mark is 25%), and 5 are too large in size; the changes between them are 40% off (mark 50%), and 6 of 6 go the right way. This met our marks. r²SCAN+rVV10's surface energies with water, against 7 measured on powders: 62% off on average (our mark is 25%), and 0 are too large in size; the changes between them are 92% off (mark 50%), and 13 of 17 go the right way. This missed our marks. A search with twice the effort, from another seed, found a lower form, by over 0.02 J/m², in 3 of 34 films with an ending or moved ions that keep their phase. The largest gain was 0.09 J/m², or 8% of their mean surface energy. The records give the forms so found, but a film with no such start may have missed as much."], "members": [{"member": "n = 1", "note": "A film that we count as having left this phase is 0.61 J/m² lower in r²SCAN+rVV10. ZrO2's free Pbcn crystal isn't quite a minimum in r²SCAN+rVV10. Any faces with which it leaves its phase are passed over, so its faces needn't be those that it has at other thicknesses.", "r²SCAN+rVV10": 0.739, "r²SCAN": 0.58, "PBEsol": 0.534, "LDA": 0.569, "one-shot HSE06": 0.512, "HSE06": 0.509}, {"member": "n = 2", "note": "A film that we count as having left this phase is 0.47 J/m² lower in r²SCAN+rVV10. ZrO2's free Pbcn crystal isn't quite a minimum in r²SCAN+rVV10. Any faces with which it leaves its phase are passed over, so its faces needn't be those that it has at other thicknesses.", "r²SCAN+rVV10": -0.034, "r²SCAN": -0.078, "PBEsol": -0.142, "LDA": -0.394, "one-shot HSE06": 0.015, "HSE06": 0.01}], "agreement": {"margin": 0.02, "all methods": {"on_each_member's_sign": {"agree": 1, "disagree": 0, "too_close_to_tell": 1}, "on_each_pair's_order": {"agree": 1, "disagree": 0}}, "r²SCAN against r²SCAN+rVV10": {"on_each_member's_sign": {"agree": 2, "disagree": 0}, "on_each_pair's_order": {"agree": 1, "disagree": 0}, "mean_difference": -0.102, "mean_absolute_difference_as_percent_of_the_mean_size": 26.3, "mean_absolute_difference_in_changes_between_members_as_percent_of_their_mean_size": 14.9}, "PBEsol against r²SCAN+rVV10": {"on_each_member's_sign": {"agree": 2, "disagree": 0}, "on_each_pair's_order": {"agree": 1, "disagree": 0}, "mean_difference": -0.156, "mean_absolute_difference_as_percent_of_the_mean_size": 40.5, "mean_absolute_difference_in_changes_between_members_as_percent_of_their_mean_size": 12.5}, "LDA against r²SCAN+rVV10": {"on_each_member's_sign": {"agree": 2, "disagree": 0}, "on_each_pair's_order": {"agree": 1, "disagree": 0}, "mean_difference": -0.265, "mean_absolute_difference_as_percent_of_the_mean_size": 68.6, "mean_absolute_difference_in_changes_between_members_as_percent_of_their_mean_size": 24.6}, "one-shot HSE06 against r²SCAN+rVV10": {"on_each_member's_sign": {"agree": 1, "disagree": 0, "too_close_to_tell": 1}, "on_each_pair's_order": {"agree": 1, "disagree": 0}, "mean_difference": -0.089, "mean_absolute_difference_as_percent_of_the_mean_size": 35.7, "mean_absolute_difference_in_changes_between_members_as_percent_of_their_mean_size": 35.7}, "HSE06 against r²SCAN+rVV10": {"on_each_member's_sign": {"agree": 1, "disagree": 0, "too_close_to_tell": 1}, "on_each_pair's_order": {"agree": 1, "disagree": 0}, "mean_difference": -0.093, "mean_absolute_difference_as_percent_of_the_mean_size": 35.4, "mean_absolute_difference_in_changes_between_members_as_percent_of_their_mean_size": 35.4}}}, {"quantity": "the film's energy over the compound's usual crystal, against free H2O at 0 K, in meV per cation", "methods_and_checks": ["Single points, in VASP unless another code is named, on r²SCAN+rVV10 structures that the learned potential PET-MAD searched, at 0 K with static nuclei. One-shot HSE06 is HSE06's energy and levels on r²SCAN+rVV10's orbitals, without self-consistency. r²SCAN+rVV10's adsorption energies of water, with no vibrations, against 10 heats measured on oxides' powders: 39% off on average (our mark is 25%), and 10 are too large in size; the changes between them are 59% off (mark 50%), and 26 of 33 go the right way. This missed our marks. r²SCAN+rVV10's adsorption energies of water and ammonia, with no vibrations, against 6 from thermal desorption off single faces of TiO2 and MgO: 24% off on average (our mark is 25%), and 5 are too large in size; the changes between them are 40% off (mark 50%), and 6 of 6 go the right way. This met our marks. r²SCAN+rVV10's surface energies with water, against 7 measured on powders: 62% off on average (our mark is 25%), and 0 are too large in size; the changes between them are 92% off (mark 50%), and 13 of 17 go the right way. This missed our marks. A search with twice the effort, from another seed, found a lower form, by over 0.02 J/m², in 3 of 34 films with an ending or moved ions that keep their phase. The largest gain was 0.09 J/m², or 8% of their mean surface energy. The records give the forms so found, but a film with no such start may have missed as much."], "members": [{"member": "n = 1", "note": "A film that we count as having left this phase is 0.61 J/m² lower in r²SCAN+rVV10. ZrO2's free Pbcn crystal isn't quite a minimum in r²SCAN+rVV10. Any faces with which it leaves its phase are passed over, so its faces needn't be those that it has at other thicknesses.", "r²SCAN+rVV10": 342.9, "r²SCAN": 283.1, "PBEsol": 304.2, "LDA": 352.4, "one-shot HSE06": 247.3, "HSE06": 250.0}, {"member": "n = 2", "note": "A film that we count as having left this phase is 0.47 J/m² lower in r²SCAN+rVV10. ZrO2's free Pbcn crystal isn't quite a minimum in r²SCAN+rVV10. Any faces with which it leaves its phase are passed over, so its faces needn't be those that it has at other thicknesses.", "r²SCAN+rVV10": 133.2, "r²SCAN": 104.7, "PBEsol": 121.0, "LDA": 91.3, "one-shot HSE06": 112.5, "HSE06": 114.7}], "agreement": {"margin": 3.0, "all methods": {"on_each_member's_sign": {"agree": 2, "disagree": 0}, "on_each_pair's_order": {"agree": 1, "disagree": 0}}, "r²SCAN against r²SCAN+rVV10": {"on_each_member's_sign": {"agree": 2, "disagree": 0}, "on_each_pair's_order": {"agree": 1, "disagree": 0}, "mean_difference": -44.1, "mean_absolute_difference_as_percent_of_the_mean_size": 18.5, "mean_absolute_difference_in_changes_between_members_as_percent_of_their_mean_size": 14.9}, "PBEsol against r²SCAN+rVV10": {"on_each_member's_sign": {"agree": 2, "disagree": 0}, "on_each_pair's_order": {"agree": 1, "disagree": 0}, "mean_difference": -25.4, "mean_absolute_difference_as_percent_of_the_mean_size": 10.7, "mean_absolute_difference_in_changes_between_members_as_percent_of_their_mean_size": 12.6}, "LDA against r²SCAN+rVV10": {"on_each_member's_sign": {"agree": 2, "disagree": 0}, "on_each_pair's_order": {"agree": 1, "disagree": 0}, "mean_difference": -16.2, "mean_absolute_difference_as_percent_of_the_mean_size": 10.8, "mean_absolute_difference_in_changes_between_members_as_percent_of_their_mean_size": 24.5}, "one-shot HSE06 against r²SCAN+rVV10": {"on_each_member's_sign": {"agree": 2, "disagree": 0}, "on_each_pair's_order": {"agree": 1, "disagree": 0}, "mean_difference": -58.1, "mean_absolute_difference_as_percent_of_the_mean_size": 24.4, "mean_absolute_difference_in_changes_between_members_as_percent_of_their_mean_size": 35.7}, "HSE06 against r²SCAN+rVV10": {"on_each_member's_sign": {"agree": 2, "disagree": 0}, "on_each_pair's_order": {"agree": 1, "disagree": 0}, "mean_difference": -55.7, "mean_absolute_difference_as_percent_of_the_mean_size": 23.4, "mean_absolute_difference_in_changes_between_members_as_percent_of_their_mean_size": 35.5}}}, {"quantity": "the film's gap, in eV", "methods_and_checks": ["Single points, in VASP unless another code is named, on r²SCAN+rVV10 structures that the learned potential PET-MAD searched, at 0 K with static nuclei. One-shot HSE06 is HSE06's energy and levels on r²SCAN+rVV10's orbitals, without self-consistency. The crystals' ionisation energies in HSE06, one-shot or self-consistent, against 9 from photoemission on oxides and GaN: 7% off on average (our mark is 10%), and 3 are too large in size; the changes between them are 71% off (mark 50%), and 24 of 27 go the right way. This missed our marks. A search with twice the effort, from another seed, found a lower form, by over 0.02 J/m², in 3 of 34 films with an ending or moved ions that keep their phase. The largest gain was 0.09 J/m², or 8% of their mean surface energy. The records give the forms so found, but a film with no such start may have missed as much. With hydrogen on the faces, the levels depend on which of several nearly tied arrangements is lowest. In 33 of our first 94 watered films with several forms, those within 0.1 eV of each other differed by over 0.5 eV in the vacuum's step, and by up to 1.9 eV, or 30% of an ionisation energy. One-shot gaps are wider than self-consistent ones by 10% in TiO2, 32% in CeO2, and within 5% of them in our other compounds that had both."], "members": [{"member": "n = 1", "note": "A film that we count as having left this phase is 0.61 J/m² lower in r²SCAN+rVV10. ZrO2's free Pbcn crystal isn't quite a minimum in r²SCAN+rVV10. Any faces with which it leaves its phase are passed over, so its faces needn't be those that it has at other thicknesses.", "r²SCAN+rVV10": 4.81, "one-shot HSE06": 6.1, "HSE06": 5.96}, {"member": "n = 2", "note": "A film that we count as having left this phase is 0.47 J/m² lower in r²SCAN+rVV10. ZrO2's free Pbcn crystal isn't quite a minimum in r²SCAN+rVV10. Any faces with which it leaves its phase are passed over, so its faces needn't be those that it has at other thicknesses.", "r²SCAN+rVV10": 4.91, "one-shot HSE06": 6.14, "HSE06": 6.05}], "agreement": {"margin": 0.05, "all methods": {"on_each_member's_sign": {"agree": 2, "disagree": 0}, "on_each_pair's_order": {"agree": 0, "disagree": 0, "too_close_to_tell": 1}}, "one-shot HSE06 against r²SCAN+rVV10": {"on_each_member's_sign": {"agree": 2, "disagree": 0}, "on_each_pair's_order": {"agree": 0, "disagree": 0, "too_close_to_tell": 1}, "mean_difference": 1.26, "mean_absolute_difference_as_percent_of_the_mean_size": 25.9, "mean_absolute_difference_in_changes_between_members_as_percent_of_their_mean_size": 60.0}, "HSE06 against r²SCAN+rVV10": {"on_each_member's_sign": {"agree": 2, "disagree": 0}, "on_each_pair's_order": {"agree": 1, "disagree": 0}, "mean_difference": 1.15, "mean_absolute_difference_as_percent_of_the_mean_size": 23.6, "mean_absolute_difference_in_changes_between_members_as_percent_of_their_mean_size": 10.0}}}, {"quantity": "the crystal's ionisation energy through the film's faces, as their mean, in eV", "methods_and_checks": ["Single points, in VASP unless another code is named, on r²SCAN+rVV10 structures that the learned potential PET-MAD searched, at 0 K with static nuclei. One-shot HSE06 is HSE06's energy and levels on r²SCAN+rVV10's orbitals, without self-consistency. The crystals' ionisation energies in HSE06, one-shot or self-consistent, against 9 from photoemission on oxides and GaN: 7% off on average (our mark is 10%), and 3 are too large in size; the changes between them are 71% off (mark 50%), and 24 of 27 go the right way. This missed our marks. A search with twice the effort, from another seed, found a lower form, by over 0.02 J/m², in 3 of 34 films with an ending or moved ions that keep their phase. The largest gain was 0.09 J/m², or 8% of their mean surface energy. The records give the forms so found, but a film with no such start may have missed as much. With hydrogen on the faces, the levels depend on which of several nearly tied arrangements is lowest. In 33 of our first 94 watered films with several forms, those within 0.1 eV of each other differed by over 0.5 eV in the vacuum's step, and by up to 1.9 eV, or 30% of an ionisation energy. One-shot gaps are wider than self-consistent ones by 10% in TiO2, 32% in CeO2, and within 5% of them in our other compounds that had both."], "members": [{"member": "n = 1", "note": "A film that we count as having left this phase is 0.61 J/m² lower in r²SCAN+rVV10. ZrO2's free Pbcn crystal isn't quite a minimum in r²SCAN+rVV10. Any faces with which it leaves its phase are passed over, so its faces needn't be those that it has at other thicknesses.", "r²SCAN+rVV10": 7.54, "one-shot HSE06": 8.29, "HSE06": 8.36}, {"member": "n = 2", "note": "A film that we count as having left this phase is 0.47 J/m² lower in r²SCAN+rVV10. ZrO2's free Pbcn crystal isn't quite a minimum in r²SCAN+rVV10. Any faces with which it leaves its phase are passed over, so its faces needn't be those that it has at other thicknesses.", "r²SCAN+rVV10": 6.29, "one-shot HSE06": 7.04, "HSE06": 7.04}], "agreement": {"margin": 0.05, "all methods": {"on_each_member's_sign": {"agree": 2, "disagree": 0}, "on_each_pair's_order": {"agree": 1, "disagree": 0}}, "one-shot HSE06 against r²SCAN+rVV10": {"on_each_member's_sign": {"agree": 2, "disagree": 0}, "on_each_pair's_order": {"agree": 1, "disagree": 0}, "mean_difference": 0.75, "mean_absolute_difference_as_percent_of_the_mean_size": 10.8, "mean_absolute_difference_in_changes_between_members_as_percent_of_their_mean_size": 0.0}, "HSE06 against r²SCAN+rVV10": {"on_each_member's_sign": {"agree": 2, "disagree": 0}, "on_each_pair's_order": {"agree": 1, "disagree": 0}, "mean_difference": 0.785, "mean_absolute_difference_as_percent_of_the_mean_size": 11.4, "mean_absolute_difference_in_changes_between_members_as_percent_of_their_mean_size": 5.6}}}, {"quantity": "the mean surface stress, in N/m", "methods_and_checks": ["Single points, in VASP unless another code is named, on r²SCAN+rVV10 structures that the learned potential PET-MAD searched, at 0 K with static nuclei. One-shot HSE06 is HSE06's energy and levels on r²SCAN+rVV10's orbitals, without self-consistency. It hasn't been checked against measurements. A search with twice the effort, from another seed, found a lower form, by over 0.02 J/m², in 3 of 34 films with an ending or moved ions that keep their phase. The largest gain was 0.09 J/m², or 8% of their mean surface energy. The records give the forms so found, but a film with no such start may have missed as much."], "members": [{"member": "n = 1", "note": "A film that we count as having left this phase is 0.61 J/m² lower in r²SCAN+rVV10. ZrO2's free Pbcn crystal isn't quite a minimum in r²SCAN+rVV10. Any faces with which it leaves its phase are passed over, so its faces needn't be those that it has at other thicknesses.", "r²SCAN+rVV10": -1.07}, {"member": "n = 2", "note": "A film that we count as having left this phase is 0.47 J/m² lower in r²SCAN+rVV10. ZrO2's free Pbcn crystal isn't quite a minimum in r²SCAN+rVV10. Any faces with which it leaves its phase are passed over, so its faces needn't be those that it has at other thicknesses.", "r²SCAN+rVV10": 0.29}]}]}